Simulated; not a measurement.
{"formula": "Rb2GdYTe4", "space_group": "P-3m1", "property": "magnetic ground state among collinear orders", "method": {"name": "r²SCAN+rVV10", "program": "dft", "known_error": "On compounds whose moments are Gd's in our tests, it told rightly whether a magnet has a net moment or is an antiferromagnet in 74 of 88, and gave a net moment to 14 of the 68 antiferromagnets. Its competing phases and elements may have used any of our builds. Put on one zero, their energies agreed within 0.13 meV per atom in nine of ten, but about one magnetic run in fifty ended in another state."}, "notes": ["The moments are spins alone, and a site's is that within a sphere whose radius is about 0.4 of its atom's shortest bond.", "The values with spin–orbit coupling rest on a further run, with no atom moved and the spins started along c. All the others leave it out.", "The gap in r²SCAN+rVV10 is typically 20 to 30% too narrow, by our tests.", "With spin–orbit coupling a gap in r²SCAN+rVV10 is usually too narrow, so it needn't be nearer the real one than the gap without.", "The nearest spins form triangles, whose three spins can't all be opposed. So a non-collinear order, which this search leaves out, may be lower."], "caution": "Some of these results are doubtful; see the notes after them.", "structure": {"cell": {"a": 4.499, "c": 16.927}, "sites": [["Rb", "2d", "1/3", "2/3", 0.2508], ["Gd", "1a", 0, 0, 0], ["Y", "1b", 0, 0, 0.5], ["Te", "2d", "1/3", "2/3", 0.6005], ["Te", "2d", "1/3", "2/3", 0.8979]], "relaxed_in": "r²SCAN+rVV10", "starting_structure": "a calculated one from the Open Quantum Materials Database"}, "values": {"magnetic_order": "antiferromagnetic", "kind_of_order_is_decided_in_this_method": true, "net_moment_μB_per_formula_unit": 0.0, "site_moments_μB": {"Gd": [7.03, -7.03]}, "with_spin_orbit": {"sizes_of_spin_moments_μB": {"Gd": 7.0}}, "without_it_on_the_same_k_points": {"sizes_of_spin_moments_μB": {"Gd": 7.03}}, "list_of_orders": [{"order": "the ground state's order (spins opposed in 2/3 of the Gd–Gd pairs at 4.50 Å and none at 16.93 Å)", "energy_meV_per_magnetic_atom": -1.3}, {"order": "spins opposed in 2/3 of the Gd–Gd pairs at 4.50 Å and all at 16.93 Å", "energy_meV_per_magnetic_atom": -1.3}, {"order": "spins opposed in none of the Gd–Gd pairs at 4.50 Å and all at 16.93 Å", "energy_meV_per_magnetic_atom": 0.0}, {"order": "parallel spins", "energy_meV_per_magnetic_atom": 0}]}, "ground_state": {"method": "r²SCAN+rVV10", "program": "dft", "energy_above_hull_meV_per_atom": 3}, "notes_on_the_results": {"notes": ["By their coarse meshes of k-points, the list's energies can be several meV off.", "Spins are opposed in 2/3 of the Gd–Gd pairs at 4.50 Å. The spins form alternating (100) layers, 3.9 Å apart.", "This is the lowest state found from four collinear starts. The list's distances and energies, per Gd, are from rougher runs with fewer k-points, on the structure relaxed from parallel spins. With the full k-points, and relaxed only where that promised a gain, this state lies 1.0 meV per Gd below parallel spins. Relaxing this order promised next to no gain, so its structure is the one to which the parallel start relaxed."]}}